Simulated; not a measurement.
{"formula": "Sr5MgZn2", "space_group": "I4/mcm", "property": "plasma frequency and Fermi velocity", "method": {"name": "r²SCAN", "program": "The DFT code and BoltzTraP2 26.3.1", "known_error": "In our tests on 28 metals, its plasma frequencies missed the measured ones by 13% in the median and were mostly too high, most of all in the magnets Fe and FeSn, at 1.7 and 2.6 times the measured."}, "notes": ["BoltzTraP2 interpolated the bands from 4297 irreducible k-points. The sums over the Fermi surface are at 300 K, without spin–orbit coupling. The plasma frequency is Drude's, unscreened. All electrons are taken to have one mean free path λ, which isn't calculated. Correlations that make electrons heavier are left out.", "These are the figures of the magnetic order that is given, and can change much with that order."], "caution": "The crystal's structure or ground state is in some doubt; see the notes after the results.", "structure": {"cell": {"a": 8.703, "c": 16.317}, "sites": [["Sr", "4c", 0, 0, 0], ["Sr", "16l", 0.1687, 0.6687, 0.1395], ["Mg", "4a", 0, 0, 0.25], ["Zn", "8h", 0.3908, 0.8908, 0]], "relaxed_in": "r²SCAN", "starting_structure": "a calculated one from the Alexandria database"}, "values": {"plasma_frequency_eV": 1.7, "rms_fermi_velocity_1e5_m_per_s": 2.1, "resistivity_times_mean_free_path_1e-16_ohm_m2": 38.8, "lowest_plasma_frequency_eV": 1.45, "highest_plasma_frequency_eV": 1.81, "resistivity_times_mean_free_path_along_best_axis_1e-16_ohm_m2": 34.7, "resistivity_times_mean_free_path_along_worst_axis_1e-16_ohm_m2": 50.9}, "ground_state": {"method": "r²SCAN", "program": "dft", "energy_above_hull_meV_per_atom": null, "magnetic_order": "antiferromagnetic", "kind_of_order_is_decided_in_this_method": false}, "notes_on_the_results": {"notes": ["The plasma frequency is 1.81 eV in the ab plane and 1.45 along c, with a root mean square of 1.70. On their own k-mesh, these sums have 0.96 states per eV and atom at the Fermi level.", "The resistivity times λ is 34.7 × 10⁻¹⁶ Ω m² in the ab plane and 50.9 along c, with a harmonic mean of 38.8.", "The remaining notes are on the crystal's structure and ground state.", "The magnetic order is undecided, since the lowest states are too close to rank with confidence. Each spin is spread over several atoms or lies between them. The spin density's absolute value adds up to 1.85 μB per formula unit, and the moments within atomic spheres, without their signs, to 0.21. The state that counts as parallel spins has a net moment of 0.12 μB per formula unit, though part of that state's own spin density is opposed, so that its absolute value adds up to 1.32. DFT often gives a metal weak moments that the real one lacks, so this one's may not be real.", "In its magnetic order, a distortion strains the crystal by up to 0.3% and shifts atoms by up to 0.01 Å, which is averaged out in the structure that is given."]}, "run_times": {"this_property": ["r²SCAN single point with band energies, 25 runs (32 atoms, 72 k-points, spin-polarised): from 2.5 min (bands at 18 k-points) to 21 min (bands at 477 k-points) on 16 vCPUs (Intel Xeon), summing to 4.5 h.", "BoltzTraP2, band interpolation and Boltzmann transport, 6 runs (32 atoms): from 5 s (34 bands, 18 irreducible k-points) to 27 s (38 bands, 1,573 irreducible k-points) on 4 vCPUs, summing to 62 s.", "BoltzTraP2, band interpolation and Boltzmann transport (32 atoms, 38 bands, 4,297 irreducible k-points): 89 s on 32 vCPUs (Intel Xeon).", "Together these used 72 vCPU-hours."]}}